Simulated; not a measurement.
{"material": "amorphous SiO₂/largely crystalline HfO₂ with an oxide layer of 75% Dy and 25% La", "family": "dipole layers between amorphous silica and largely crystalline hafnia", "design": {"dopant": "La", "codopant": "Dy", "share": 75}, "added_cations_1e14_per_cm2": {"Dy": 5.44, "La": 1.81}, "method": "Learned potentials made this structure. NEP89 quenched the two films, and PET-MAD relaxed them, and then, with every mass set to 25 u, melted the middle of the stack at 5000 K, held it at 3200 K for 4.5 ps, cooled it to 1400 K in 9 ps and then to 100 K, and relaxed it. r²SCAN in our DFT code at 500 eV (PAW, Γ point, dipole correction) then relaxed it for up to 12 steps, towards 0.12 eV/Å. Atoms tagged 0 stayed where the potentials put them, and those tagged 2 moved as one body. The undoped stacks' and crystalline oxides' values were calculated beforehand in our DFT code, with the same PAW files. A threshold shift is the vacuum step of a blank, which is the same stack with a layer of HfO₂, less this stack's. The learned potential is poor for open 4f shells, so it melted Y in place of Dy, and only the DFT relaxation tells the two apart. There Dy is trivalent, with its 4f electrons held in the core, so their levels are left out of the gap.", "check_against_measurements": "This method missed its check: for six elements, differences between mean shifts were 0.32 V off, where 0.25 was allowed and predicting no change gives 0.44. That supports a large change's direction, and not its size. The other quantities are unchecked. Measured with Dy alone, in other stacks: about −0.25 V from a 1 nm cap, of which an unknown share reached the interface (Van Elshocht et al., Journal of Vacuum Science and Technology B 27, 209, 2009).", "limits": "There is no silicon channel, gate metal or fixed charge, and the layer was put at the interface by hand. The potentials have no explicit long-range electrostatics. PET-MAD's energies favour large dipoles more than r²SCAN's do, so it probably exaggerates differences between layers. The slab's free faces can set its gap. The melt's height is fixed by an assumed volume for each oxide, which the added thickness mostly repeats.", "note": "This is one small glass. Its step scatters from glass to glass by 0.6 to 1.2 V, depending on the layer, so only the mean of many is a prediction. A state's shares are as our DFT code divides it among the atoms, and another division would give other shares.", "caution": "Some of these results are doubtful; see the notes after them.", "zero_of_the_shifts": "The blank only adds HfO₂ to HfO₂, which should shift nothing, yet its vacuum step lies 0.26 ± 0.05 V from that of the stack with no layer, for an unknown cause. So the zero of these shifts is unsure by about that much, and those from the blank were mostly more negative than the measured ones.", "threshold_shift_of_all_cells_V": {"mean": -0.403, "standard_error": 0.076, "cells": 128, "mean_from_the_stack_with_no_layer": -0.138}, "r2SCAN": {"vacuum_step_hafnia_less_silica_eV": -1.818, "slab_gap_eV": 3.569, "highest_filled_state_shares": {"O": 0.93, "Si": 0.01, "Hf": 0.04, "La": 0.01, "Dy": 0.01}, "lowest_empty_state_shares": {"O": 0.4, "Si": 0.0, "Hf": 0.59, "La": 0.0, "Dy": 0.0}, "threshold_shift_V": 0.802, "largest_force_left_eV_per_angstrom": 0.086, "dopants": {"Dy": {"effective_coordination_number": 5.55, "oxygen_bond_angstrom": 2.288, "share_of_its_oxygens_on_Si": 0.48, "share_of_its_oxygens_on_Hf": 0.55}, "La": {"effective_coordination_number": 5.21, "oxygen_bond_angstrom": 2.42, "share_of_its_oxygens_on_Si": 0.58, "share_of_its_oxygens_on_Hf": 0.42}}, "Si_O_Si_bridges": 40, "oxygens_on_one_Si": 16, "O_O_bonds": 0}, "structure_from_the_learned_potentials": {"cell_angstrom": [10.5, 10.5, 29.0], "elements": "O Si O O O Si Si Si Si O O Si O O O O Si O O O O O O Si O Si O O O O O Si O O O O Si O O Si O O Si O Si Si O O O Si Si Si Si O Si Si O Si O O O Si Si O O O O O O O O O O Hf O O O Hf Hf Hf O O O Hf O O O O Hf Hf Hf Hf O Hf Hf O O O O O Hf Hf O O O Hf Hf Hf O O O O O O O Hf O O O O O O O Hf O O Hf Hf Hf O O Hf O O O O Hf O O O O O O Hf La O O O O Dy O Dy Dy O Dy O Dy O Dy O O La O O", "tags": "10011101111111000001100011010111011110101011100001010001110100000111000122221112212121111111212211222121222122221112111221121212211122112211221211111111111111111111", "positions_angstrom": [[4.942, 8.169, 12.015], [4.524, 10.298, 5.791], [1.972, 4.996, 6.337], [5.37, 8.952, 9.484], [2.61, 5.169, 11.058], [2.334, 2.125, 13.549], [3.104, 3.962, 6.908], [8.588, 7.659, 11.484], [5.486, 7.926, 19.14], [1.14, 8.626, 9.91], [8.602, 6.947, 12.92], [1.779, 9.83, 10.775], [6.075, 0.558, 11.485], [7.362, 2.43, 9.833], [4.598, 0.019, 7.429], [3.506, 0.895, 5.128], [0.924, 6.164, 6.803], [7.426, 4.479, 6.184], [9.435, 8.549, 8.501], [8.594, 5.152, 14.795], [9.169, 9.179, 11.812], [1.912, 10.171, 6.733], [0.801, 6.593, 8.372], [9.848, 1.529, 6.136], [2.207, 9.309, 12.232], [8.445, 6.762, 14.542], [3.828, 8.836, 5.567], [6.716, 3.011, 12.239], [4.62, 3.964, 6.24], [2.69, 3.756, 13.578], [4.707, 6.44, 9.952], [0.024, 7.648, 9.316], [3.237, 8.404, 8.086], [5.78, 5.38, 12.873], [4.072, 7.495, 18.469], [0.502, 4.854, 12.711], [5.53, 7.738, 10.574], [7.57, 10.186, 7.385], [6.971, 7.164, 15.077], [2.565, 8.672, 6.611], [0.531, 0.409, 10.934], [9.697, 3.078, 6.542], [7.104, 1.729, 11.304], [7.151, 7.631, 10.755], [6.038, 4.386, 11.687], [2.15, 1.126, 6.011], [9.974, 0.565, 7.449], [9.91, 5.659, 6.419], [6.497, 2.114, 6.772], [3.82, 5.039, 9.932], [7.138, 0.727, 6.201], [9.452, 0.125, 11.138], [8.919, 4.444, 6.89], [8.658, 4.427, 8.509], [4.135, 9.626, 8.714], [7.366, 3.989, 9.369], [3.159, 10.288, 9.92], [2.088, 5.033, 12.631], [6.092, 4.233, 8.387], [7.444, 2.559, 14.569], [2.488, 2.455, 6.907], [8.942, 10.105, 8.267], [6.124, 3.7, 6.843], [1.508, 7.546, 6.129], [8.492, 1.073, 5.356], [7.247, 4.912, 10.682], [8.682, 0.171, 9.727], [9.684, 6.95, 10.509], [3.309, 4.565, 8.373], [6.03, 0.002, 5.255], [0.724, 1.404, 5.278], [4.798, 3.968, 10.703], [3.729, 2.915, 22.054], [5.479, 4.031, 22.335], [0.232, 5.442, 21.853], [5.473, 5.402, 23.804], [2.034, 7.066, 16.393], [7.204, 0.239, 19.685], [7.411, 5.841, 19.682], [7.232, 1.448, 23.445], [7.23, 0.192, 21.863], [8.659, 1.346, 11.903], [1.978, 0.152, 23.817], [5.673, 2.88, 18.763], [7.227, 8.166, 22.046], [5.356, 4.292, 20.147], [2.08, 9.469, 20.124], [9.077, 2.649, 16.466], [2.127, 8.378, 17.87], [3.658, 0.439, 19.675], [0.203, 5.73, 19.794], [2.002, 3.07, 18.556], [3.718, 5.442, 21.854], [9.081, 3.243, 18.303], [8.983, 4.03, 22.338], [8.976, 5.405, 23.805], [10.482, 1.675, 18.49], [3.409, 4.628, 18.085], [8.985, 0.153, 23.815], [5.48, 0.153, 23.818], [5.477, 9.283, 22.345], [3.631, 5.742, 19.707], [3.726, 0.191, 21.861], [3.787, 8.943, 14.501], [0.232, 2.915, 22.056], [3.723, 6.693, 23.439], [1.98, 4.033, 22.342], [0.368, 0.078, 19.716], [0.231, 0.193, 21.857], [0.226, 8.167, 22.049], [5.483, 2.595, 23.864], [1.972, 7.846, 23.868], [8.954, 4.395, 20.227], [1.747, 9.822, 16.053], [5.479, 9.341, 19.996], [3.731, 1.446, 23.445], [1.813, 6.838, 19.339], [9.128, 6.846, 19.33], [7.307, 4.584, 18.098], [1.982, 2.595, 23.872], [5.477, 7.843, 23.867], [3.818, 2.069, 18.387], [7.657, 2.125, 19.223], [7.224, 6.696, 23.434], [0.261, 4.429, 18.3], [7.222, 5.441, 21.849], [3.865, 10.411, 15.835], [8.978, 9.283, 22.341], [0.232, 1.444, 23.445], [0.248, 9.213, 18.183], [5.532, 6.727, 20.248], [7.343, 1.118, 15.908], [7.234, 2.916, 22.051], [8.973, 7.845, 23.866], [6.135, 2.526, 16.864], [2.016, 4.372, 20.255], [1.975, 9.283, 22.342], [3.725, 8.166, 22.055], [4.763, 5.318, 15.521], [1.742, 2.974, 16.598], [1.976, 5.403, 23.815], [8.981, 2.596, 23.872], [8.978, 9.854, 20.191], [0.226, 6.697, 23.438], [9.324, 3.404, 13.404], [9.043, 10.449, 15.828], [1.957, 1.486, 19.945], [6.865, 7.601, 18.368], [9.584, 7.603, 15.352], [4.971, 6.996, 14.026], [3.586, 9.932, 17.863], [0.37, 1.216, 16.092], [4.287, 10.315, 12.49], [0.74, 1.955, 13.975], [2.746, 4.939, 15.863], [5.763, 0.097, 15.278], [6.701, 4.365, 15.698], [3.214, 1.397, 14.743], [8.712, 8.673, 17.19], [5.471, 1.327, 20.054], [2.629, 6.255, 13.624], [1.368, 8.237, 14.333], [2.888, 1.475, 12.213], [7.276, 10.302, 17.777]]}, "structure_after_r2SCAN": {"cell_angstrom": [10.5, 10.5, 29.0], "elements": "O Si O O O Si Si Si Si O O Si O O O O Si O O O O O O Si O Si O O O O O Si O O O O Si O O Si O O Si O Si Si O O O Si Si Si Si O Si Si O Si O O O Si Si O O O O O O O O O O Hf O O O Hf Hf Hf O O O Hf O O O O Hf Hf Hf Hf O Hf Hf O O O O O Hf Hf O O O Hf Hf Hf O O O O O O O Hf O O O O O O O Hf O O Hf Hf Hf O O Hf O O O O Hf O O O O O O Hf La O O O O Dy O Dy Dy O Dy O Dy O Dy O O La O O", "tags": "10011101111111000001100011010111011110101011100001010001110100000111000122221112212121111111212211222121222122221112111221121212211122112211221211111111111111111111", "positions_angstrom": [[4.995, 8.149, 11.891], [4.524, 10.298, 5.791], [1.972, 4.996, 6.337], [5.419, 8.976, 9.402], [2.607, 5.403, 10.924], [2.56, 2.242, 13.257], [3.104, 3.962, 6.908], [8.636, 7.697, 11.424], [5.736, 8.218, 18.856], [1.155, 8.699, 9.864], [8.62, 6.971, 12.842], [1.789, 9.909, 10.724], [6.226, 0.345, 11.318], [7.376, 2.394, 9.778], [4.598, 0.019, 7.429], [3.506, 0.895, 5.128], [0.924, 6.164, 6.803], [7.426, 4.479, 6.184], [9.435, 8.549, 8.501], [8.812, 5.233, 14.74], [9.201, 9.215, 11.788], [1.912, 10.171, 6.733], [0.801, 6.593, 8.372], [9.848, 1.529, 6.136], [2.248, 9.385, 12.169], [8.577, 6.82, 14.462], [3.828, 8.836, 5.567], [6.391, 2.776, 12.133], [4.62, 3.964, 6.24], [2.874, 3.877, 13.286], [4.805, 6.474, 9.802], [0.058, 7.679, 9.297], [3.237, 8.404, 8.086], [5.951, 5.211, 13.0], [4.326, 7.79, 18.168], [0.644, 5.115, 12.751], [5.61, 7.755, 10.457], [7.57, 10.186, 7.385], [7.072, 7.102, 14.978], [2.565, 8.672, 6.611], [0.541, 0.473, 10.909], [9.697, 3.078, 6.542], [7.103, 1.645, 11.222], [7.227, 7.628, 10.646], [6.007, 4.284, 11.712], [2.15, 1.126, 6.011], [9.974, 0.565, 7.449], [9.91, 5.659, 6.419], [6.497, 2.114, 6.772], [3.843, 5.137, 9.858], [7.138, 0.727, 6.201], [9.466, 0.168, 11.12], [8.919, 4.444, 6.89], [8.658, 4.427, 8.509], [4.135, 9.626, 8.714], [7.369, 3.96, 9.361], [3.192, 10.315, 9.892], [2.216, 5.215, 12.509], [6.092, 4.233, 8.387], [7.653, 2.693, 14.26], [2.488, 2.455, 6.907], [8.942, 10.105, 8.267], [6.124, 3.7, 6.843], [1.508, 7.546, 6.129], [8.492, 1.073, 5.356], [7.258, 4.791, 10.745], [8.697, 0.183, 9.717], [9.765, 6.972, 10.511], [3.309, 4.565, 8.373], [6.03, 0.002, 5.255], [0.724, 1.404, 5.278], [4.729, 4.085, 10.727], [3.997, 3.23, 21.734], [5.747, 4.346, 22.016], [0.5, 5.756, 21.534], [5.74, 5.717, 23.485], [2.177, 7.293, 16.229], [7.49, 0.547, 19.385], [7.641, 6.109, 19.342], [7.5, 1.763, 23.125], [7.498, 0.507, 21.543], [8.674, 1.398, 11.866], [2.246, 0.467, 23.497], [5.992, 3.172, 18.456], [7.494, 8.48, 21.726], [5.644, 4.606, 19.821], [2.351, 9.773, 19.808], [9.39, 2.803, 16.11], [2.39, 8.685, 17.631], [3.958, 0.758, 19.379], [0.453, 5.995, 19.453], [2.245, 3.323, 18.285], [3.985, 5.757, 21.534], [9.33, 3.556, 17.885], [9.25, 4.345, 22.019], [9.244, 5.72, 23.486], [10.732, 2.004, 18.24], [3.563, 4.931, 17.808], [9.252, 0.468, 23.495], [5.747, 0.468, 23.499], [5.744, 9.598, 22.026], [3.866, 6.04, 19.396], [3.994, 0.506, 21.542], [4.038, 9.075, 14.312], [0.499, 3.23, 21.736], [3.99, 7.008, 23.119], [2.248, 4.348, 22.022], [0.632, 0.395, 19.427], [0.499, 0.508, 21.538], [0.493, 8.482, 21.729], [5.751, 2.91, 23.545], [2.24, 8.161, 23.549], [9.225, 4.701, 19.89], [2.05, 10.017, 15.806], [5.742, 9.639, 19.697], [3.998, 1.761, 23.125], [2.057, 7.15, 19.096], [9.392, 7.114, 18.91], [7.534, 4.825, 17.784], [2.25, 2.91, 23.552], [5.745, 8.158, 23.547], [4.106, 2.411, 18.157], [7.979, 2.406, 18.891], [7.492, 7.011, 23.115], [0.534, 4.724, 17.92], [7.49, 5.756, 21.53], [4.156, 10.595, 15.559], [9.245, 9.598, 22.022], [0.499, 1.759, 23.126], [0.516, 9.574, 17.88], [5.777, 7.03, 19.966], [7.611, 1.274, 15.633], [7.501, 3.231, 21.732], [9.24, 8.16, 23.546], [6.403, 2.716, 16.566], [2.24, 4.666, 19.957], [2.243, 9.598, 22.022], [3.993, 8.481, 21.735], [4.812, 5.504, 15.405], [2.031, 3.094, 16.334], [2.244, 5.718, 23.496], [9.248, 2.911, 23.552], [9.249, 10.126, 19.887], [0.493, 7.012, 23.119], [9.59, 3.493, 13.338], [9.307, 10.612, 15.563], [2.231, 1.772, 19.666], [7.109, 7.873, 18.088], [9.687, 7.745, 15.209], [5.11, 7.108, 13.902], [3.878, 10.24, 17.594], [0.63, 1.327, 15.911], [4.36, 10.374, 12.305], [1.01, 2.044, 13.799], [2.81, 5.152, 15.654], [6.058, 0.21, 15.048], [6.736, 4.519, 15.24], [3.589, 1.506, 14.326], [8.989, 8.876, 17.039], [5.781, 1.634, 19.758], [2.824, 6.392, 13.51], [1.495, 8.358, 14.193], [2.963, 1.551, 11.89], [7.551, 10.54, 17.509]]}, "notes_on_the_results": {"known_limit": "Where our DFT code holds a lanthanide's 4f shell in the core, it uses pslibrary's PAW files with an added f projector. That projector was set by agreement with VASP, so a repeat in VASP isn't wholly independent. "}, "run_times": ["melt and quench of 2 cells with the learned potential PET-MAD, 64 runs (164 atoms): 2,496 to 7,906 s each on 4 vCPUs (AMD EPYC, Intel Xeon).", "r²SCAN relaxation in our DFT code, 128 runs (164 atoms): 144 to 1,318 s each on 16 vCPUs (AMD EPYC, Intel Xeon).", "HSE06 single point in our DFT code, 4 runs (164 atoms): 440 to 667 s each on 16 vCPUs (AMD EPYC)."]}